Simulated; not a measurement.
{"fragment": "CHCC", "formula": "C3H", "face": "NiSi(111)", "about": "Part of a network of reactions for the thermal atomic layer deposition of NiSi on itself. The slab was cut from the crystal at rev-vdW-DF2's lattice (a = 5.156, b = 3.364, c = 5.600 Å), and is 8.2 Å thick, with its lowest 57% of atoms held and Ni and Si outermost. In rev-vdW-DF2 it had the lowest surface energy, by only 1 to 3%, of 39 endings of 9 low-index faces that aren't polar, each in its smallest cell, at chemical potentials midway between those of the film's equilibria with its two neighbouring solids. In rev-vdW-DF2's tests of this slab with Cl, CO and an adatom, a finer k-mesh than the energies' moved an energy of adsorption by up to 0.01 eV (0.8%), a wider cell (where the site was the same) by 0.009 eV (0.7%), and more held layers by 0.03 eV (2.3%), where the percentages are of those energies' mean size.", "method": "Plane-wave PAW DFT. rev-vdW-DF2 made the structures and vibrations, from starts that learned potentials proposed, and r²SCAN+rVV10, optB88-vdW and RPBE are single points on those structures. optB88-vdW is close kin to rev-vdW-DF2, so their agreement shows little, and RPBE has no dispersion, so it binds large fragments too weakly. A star marks what is adsorbed. Each fragment is alone in its cell on a clean face, where a film that grows is crowded and rough. Energies are electronic, with no zero-point energy unless they say so. The slab is Ni42Si48, with its lowest 51 atoms held, in a cell of 1.16 nm² by 22.5 Å, with a dipole correction. Its k-mesh is 2×2 shifted for structures and 3×3 shifted for energies, which are extrapolated from a Gaussian smearing of 0.2 eV. Each energy had a search for lower electronic states. rev-vdW-DF2's also tested for a magnet, and the other methods have spin only where it found one. Free molecules and solids were relaxed in rev-vdW-DF2 too, in cells and meshes of their own, and each method has one cutoff for them and the slab. Atoms count as bonded within 1.22 times the sum of their covalent radii plus 0.1 Å, and hollows of different stacking aren't told apart. Wavenumbers are with the slab held still, so by the reduced mass the stretch of a bond to one of its atoms is too low, by up to about half where that atom is much the lighter.", "search": "The learned potential PET-MAD relaxed 112 starts, which were made by docking it at random sites. It then tried 64 changes to the lowest. Another learned potential relaxed 144 more starts. DFT relaxed 2 of the proposed structures.", "known_errors": ["Against 9 binding energies of H, O and small molecules on Ru, Rh and Ir, derived from measurements, the mean absolute error was 0.33 eV (29% of the mean size) in rev-vdW-DF2, 0.49 (43%) in r²SCAN+rVV10, 0.33 (29%) in optB88-vdW and 0.29 (25%) in RPBE. In rev-vdW-DF2, all of them were too strong. RPBE's error is mostly that of NH₃ and two alkanes, which it binds too weakly or not at all. In rev-vdW-DF2, 7 differences between them of over 0.2 eV (0.61 on average) were 25% off, and 100% had the right sign. So rev-vdW-DF2 missed our pass mark (0.2 eV and 25%, with differences under 50% off and 85% right in sign). Trends between faces are barely tested. No measured case had a halogen, a precursor or a large ligand, or was on Mo or a compound.", "A random 75 early fragments were searched again, about three times as hard and from another seed. In rev-vdW-DF2 that found a state over 0.1 eV lower (3% of a mean formation energy) in 6 of them, by at most 0.8 eV. The larger ones among them had had about 50 to 65 starts on PET-MAD, where later ones have 112."], "formation_energy_eV": {"reaction": "3 CH4(g) → CHCC* + 5.5 H2(g)", "rev-vdW-DF2": 4.05, "r²SCAN+rVV10": 4.27, "optB88-vdW": 4.09, "RPBE": 5.13, "range": "1.08 eV, 25% of their mean size (0.22 eV without RPBE)", "signs": "agree"}, "in_rev-vdW-DF2": {"bonded": "C to 1 Ni and 2 Si; C to 1 Ni and 1 Si (×2)", "bonds_to_the_slab_Å": {"C1–Si(s)": [1.87, 1.88], "C1–Ni(s)": [2.09], "C2–Si(s)": [1.91], "C2–Ni(s)": [2.23], "C3–Si(s)": [1.85], "C3–Ni(s)": [2.07]}, "own_bonds_Å": {"C1–C2": 1.41, "C2–C3": 1.49, "C3–H4": 1.1}, "bader_charge_e": -2.94, "bader_charges_e": {"C1": -1.44, "C2": -0.67, "C3": -0.89, "H4": 0.06}, "work_function_eV": {"clean": 4.92, "with_it": 4.8}, "d_band_centre_of_the_bonded_atoms_when_clean_eV": -2.1, "largest_move_of_a_slab_atom_Å": 0.43, "wavenumbers_cm-1": "316 406 430 506 541 631 682 805 976 1098 1256 2968", "poses_and_their_eV_above_it_on_the_structures_mesh": [["C to 1 Ni and 2 Si; C to 1 Ni and 1 Si (×2)", 0.0], ["C to 2 Si; C to 1 Ni and 1 Si (×2)", 0.51]], "structure_Å": "C1 0.00 0.00 0.26; C2 -0.09 -1.38 0.55; C3 -1.43 -2.00 0.76; H4 -1.74 -1.98 1.82; Ni(s) 0.61 -0.91 -1.52; Si(s) -1.61 0.39 -0.61; Si(s) 1.63 0.80 -0.22; Si(s) 1.46 -2.39 0.09; Si(s) -1.79 -3.54 -0.22; Ni(s) -3.14 -1.36 -0.20"}, "run_times": ["a search for a fragment's poses with the learned potential PET-MAD (94 atoms): 515 s on 16 vCPUs (AMD EPYC).", "relaxations with a learned potential, and not DFT (94 atoms): 23 s on one shared H100.", "rev-vdW-DF2 relaxation of a slab, 3 runs (90 to 94 atoms): 40 to 111 s each on 16 vCPUs (AMD EPYC).", "rev-vdW-DF2 single point on a slab, with a search for lower electronic states, 3 runs (90 to 94 atoms): 17 to 265 s each on 16 vCPUs (AMD EPYC).", "r²SCAN+rVV10 single point on a slab, with a search for lower electronic states, 2 runs (90 to 94 atoms): 106 to 222 s each on 16 vCPUs (AMD EPYC).", "optB88-vdW single point on a slab, with a search for lower electronic states, 2 runs (90 to 94 atoms): 37 to 77 s each on 16 vCPUs (AMD EPYC).", "RPBE single point on a slab, with a search for lower electronic states, 2 runs (90 to 94 atoms): 27 to 51 s each on 16 vCPUs (AMD EPYC).", "rev-vdW-DF2 force constants of an adsorbate by finite differences in the DFT code (94 atoms): 605 s on 16 vCPUs (AMD EPYC)."]}